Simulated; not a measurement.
{"formula": "SrGa2As2O7", "space_group": "R32", "property": "electronic permittivity and Born charges", "method": {"name": "HSE06 perturbation theory, with the ions held, on the structure from r²SCAN", "program": "dft", "known_error": "In our tests of HSE06 on 19 crystals without moments, the electronic permittivity was typically 2% from the measured one, and at worst 35% too low."}, "notes": ["The indices and the reflectance, at normal incidence, hold well below the gap and above the vibrations, and the polarisability is by Clausius and Mossotti's relation. A single permittivity is a mean over directions, and the single index and the reflectance follow from the mean electronic permittivity. The principal indices are listed lowest first, and the birefringence is their spread.", "Tensors have x along a and y in the plane of a and b, and a Born tensor is that of the atom at its site's listed position, with a row for each direction of the field. An element's sites are numbered in the structure's order.", "The structure's stability wasn't tested in HSE06.", "The remaining notes are on the crystal's structure and ground state.", "The gap in r²SCAN is typically 20 to 30% too narrow, by our tests."], "values": {"electronic_permittivity": 2.96, "refractive_index": 1.72, "principal_refractive_indices": [1.651, 1.754, 1.754], "birefringence": 0.103, "reflectance_below_the_gap": 0.07, "electronic_polarisability_Å3_per_formula_unit": 18.3, "electronic_permittivity_tensor": [[3.08, 0, 0], [0, 3.08, 0], [0, 0, 2.72]], "born_charges_e": [{"site": "Sr", "mean": 2.61, "tensor": [[2.46, 0, 0], [0, 2.46, 0], [0, 0, 2.9]]}, {"site": "Ga", "mean": 2.82, "tensor": [[2.95, 0.31, 0], [-0.31, 2.95, 0], [0, 0, 2.54]]}, {"site": "As", "mean": 2.4, "tensor": [[2.79, 0.23, 0], [-0.23, 2.79, 0], [0, 0, 1.64]]}, {"site": "O1", "mean": -1.88, "tensor": [[-1.46, 0, 0], [0, -1.46, 0], [0, 0, -2.72]]}, {"site": "O2", "mean": -1.86, "tensor": [[-2.2, -0.76, 0.36], [-0.76, -1.96, 0.72], [-0.1, 0.37, -1.42]]}]}, "structure": {"cell": {"a": 5.26, "c": 24.33}, "sites": [["Sr", "3a", 0, 0, 0], ["Ga", "6c", 0, 0, 0.4275], ["As", "6c", 0, 0, 0.231], ["O", "3b", 0, 0, 0.5], ["O", "18f", 0.0209, 0.4006, 0.9353]], "relaxed_in": "r²SCAN", "starting_structure": "a calculated one from the Open Quantum Materials Database"}, "ground_state": {"method": "r²SCAN", "program": "dft", "energy_above_hull_meV_per_atom": 10, "magnetic_order": "none"}, "run_times": {"this_property": ["HSE06 single point (12 atoms, 16 k-points): 8 s on 16 vCPUs (AMD EPYC).", "HSE06 DFPT permittivity and Born charges with their ground state (12 atoms, 16 k-points, further k-points of its own for the field's response): 40 s on 16 vCPUs (AMD EPYC).", "Together these used 13 vCPU-minutes."]}}